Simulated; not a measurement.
{"material": "VIr₃ on ZnO(000-1)", "family": "contacts to zinc oxide and gallium oxide", "design": {"semiconductor": "ZnO", "face": "(000-1)", "contact": "VIr3"}, "name": "VIr₃ on ZnO(000-1)", "semiconductor": "ZnO", "semiconductor_face": "(000-1)", "contact": "VIr3", "contact_structure": "relaxed from COD 1538096", "contact_space_group": "Pm-3m", "spin": "none, so any magnetic order is left out", "terminating_element": null, "segregated_element": null, "method": "Periodic cells of alternating semiconductor and contact, each with two interfaces and its own orientation of the contact, which takes the strain. The learned potential PET-MAD chose each cell's endings and arrangement. Our DFT code then relaxed all but the semiconductor's middle in r²SCAN (PAW, 480 eV). A barrier joins r²SCAN's Fermi level to the bulk's HSE06 band edges through the electrostatic potential in that middle, with spin–orbit coupling in the valence edge. It is the named face's, and the interface energy is the mean of that face's and the opposite one's. The interface energy is against the bulk semiconductor and the strained contact, whose strain energy is the learned potential's, at the chemical potentials given, which are in the middle of any range that is left free, and against the pure element for any added atoms. That with no reservoir has each cell at the potentials that favour it least, of those that the two crystals allow. A relaxation has settled once its forces are under 0.12 eV/Å and the next step promises under 0.03 eV, or once they are under 0.35 eV/Å and two steps have gained under 0.03 eV.", "check_against_measurements": {"summary": "This method failed its comparison with measurements on such contacts. Against published electron barriers of 28 contacts on ZnO and β-Ga₂O₃, it was 0.57 eV off (root mean square), and 0.28 eV too low on average. The difference between two contacts was 0.75 eV off, which is worse than the 0.25 eV of predicting none, as it makes barriers vary with the metal far more than measured ones do. Compounds and interface energies are unchecked. That comparison came before the search was made to favour stoichiometric faces, and a rerun of most of its cases was still worse than predicting none. The calculated gaps of ZnO and β-Ga₂O₃ are only 2.50 and 4.19 eV, against a measured 3.35 (as quoted in Allen's thesis, University of Canterbury, 2008) and 4.88 (as quoted by Mock et al., Physical Review B 96, 245205, 2017), so hole barriers are probably too low. So these values are this method's, and aren't known to be a real contact's.", "properties": {}}, "notes": ["with one cell, the barrier is that of the arrangement found, and another search could give a different one", "on this polar face the barrier is rough, as the potential's slope in the semiconductor's middle is followed in a straight line to the face", "every interface is clean and at 0 K; the search lets the outer 3 to 4 Å of each crystal mix, which for a reactive metal can take up most or all of the contact, as that may be only 11 Å thick", "the search is short and can miss the lowest arrangement, and the barriers have no image lowering or band bending", "the k-mesh is shifted to leave out the zone's centre, so states at a band's very edge aren't sampled; a negative barrier means that the Fermi level lies in the band, and its size is rough", "VASP supplied the band edges' small steps from the k-mesh to the true extrema, and the spin–orbit shift", "in choosing the cells, any more or less O than a stoichiometric face has was priced at whichever end of the semiconductor's range of chemical potentials favours it least", "the search could add or remove outer atoms, so the element that meets the contact needn't be the one that usually ends this face"], "caution": "Some of these results are doubtful; see the notes after them.", "electron_barrier_eV": 0.23, "hole_barrier_eV": 2.27, "hse06_band_gap_eV": 2.5, "interface_energy_J_per_m2": 1.66, "interface_energy_with_no_reservoir_J_per_m2": 1.98, "values_are": "means over the cells", "cells_without_a_result": 0, "barrier_standard_error_eV": 0.27, "barrier_standard_error_is": "from the 0.27 eV by which such a contact's cells usually scatter", "chemical_potentials_against_the_elements_eV": {"Zn": -1.64, "O": -1.64, "V": -1.07, "Ir": -0.36}, "cells": [{"contact_face": "(100)", "contact_strains_percent": [4.1, 0.2], "area_angstrom2": 45.4, "formula": "Ir34O45V13Zn45", "electron_barrier_eV": 0.23, "hole_barrier_eV": 2.27, "interface_energy_J_per_m2": 1.66, "rough_electron_barrier_at_the_opposite_face_eV": 0.16, "k_mesh": [6, 4, 1], "largest_force_eV_per_angstrom": 0.045, "relaxation_settled": true, "thickest_mixed_layer_angstrom": 0.8, "contact_atoms": 47, "contact_atoms_over_3.6_angstrom_from_the_semiconductors": 29, "structure_from_the_learned_potential": {"lattice_angstrom": [[4.858, 2.805, 0.0], [-6.478, 5.61, 0.0], [-3.437, 1.63, 38.757]], "species": ["Ir", "Ir", "Ir", "V", "V", "V", "Ir", "Ir", "Ir", "Ir", "Ir", "Ir", "Zn", "Zn", "Zn", "Zn", "Zn", "V", "O", "O", "O", "O", "O", "Zn", "Zn", "Zn", "Zn", "Zn", "O", "O", "O", "O", "O", "Zn", "Zn", "Zn", "Zn", "Zn", "O", "O", "O", "O", "O", "Zn", "Zn", "Zn", "Zn", "Zn", "O", "O", "O", "O", "O", "Zn", "Zn", "Zn", "Zn", "Zn", "O", "O", "O", "O", "O", "Zn", "Zn", "Zn", "Zn", "Zn", "O", "O", "O", "O", "O", "Zn", "Zn", "Zn", "Zn", "Zn", "O", "O", "O", "O", "O", "Zn", "Zn", "Zn", "Zn", "Zn", "O", "O", "O", "O", "O", "Zn", "Zn", "Zn", "Zn", "O", "O", "O", "O", "O", "V", "Ir", "Zn", "V", "V", "Ir", "Ir", "Ir", "Ir", "Ir", "Ir", "V", "V", "V", "Ir", "Ir", "Ir", "Ir", "Ir", "Ir", "Ir", "Ir", "Ir", "V", "V", "V", "Ir", "Ir", "Ir", "Ir", "Ir", "Ir", "Ir", "Ir", "Ir"], "cartesian_positions_angstrom": [[-1.422, 4.801, -15.074], [-5.136, 5.726, -15.058], [2.38, 3.923, -15.06], [-2.782, 7.137, -14.994], [-0.073, 2.45, -14.992], [-3.79, 3.428, -14.901], [-0.58, 0.597, -13.304], [1.837, 2.019, -13.304], [-0.891, 6.66, -13.276], [0.454, 4.328, -13.276], [-3.218, 5.317, -13.198], [-1.872, 2.983, -13.204], [0.893, 6.132, -11.58], [-5.21, 5.59, -11.519], [2.23, 3.926, -11.522], [-0.045, 2.111, -11.091], [-3.062, 7.333, -11.089], [-1.658, 4.664, -10.791], [1.624, 1.235, -10.134], [3.494, 3.607, -10.135], [-1.668, 6.27, -10.08], [-0.28, 3.845, -10.08], [-3.012, 3.888, -9.995], [3.248, 3.731, -8.21], [1.611, 0.958, -8.209], [-1.63, 6.555, -8.065], [-0.003, 3.735, -8.065], [-3.237, 3.748, -8.009], [-0.003, 5.614, -7.508], [-6.457, 5.611, -7.532], [1.625, 2.833, -7.532], [-3.261, 5.635, -7.502], [-1.616, 2.783, -7.502], [-3.252, 5.627, -5.512], [-1.614, 2.79, -5.512], [-0.004, 5.611, -5.5], [0.004, 0.012, -5.546], [1.629, 2.808, -5.546], [1.611, 0.948, -4.91], [-3.235, 3.746, -4.921], [-1.621, 6.555, -4.918], [3.242, 3.733, -4.91], [0.004, 3.739, -4.918], [1.619, 0.935, -2.929], [-3.239, 3.74, -2.929], [-1.619, 6.545, -2.929], [3.239, 3.74, -2.929], [0.0, 3.74, -2.929], [-3.239, 5.61, -2.296], [-1.619, 2.805, -2.296], [0.0, 5.61, -2.296], [0.0, 0.0, -2.296], [1.619, 2.805, -2.296], [-3.239, 5.61, -0.316], [-1.619, 2.805, -0.316], [0.0, 5.61, -0.316], [0.0, 0.0, -0.316], [1.619, 2.805, -0.316], [1.619, 0.935, 0.316], [-3.239, 3.74, 0.316], [-1.619, 6.545, 0.316], [3.239, 3.74, 0.316], [0.0, 3.74, 0.316], [1.619, 0.935, 2.296], [-3.239, 3.74, 2.296], [-1.619, 6.545, 2.296], [3.239, 3.74, 2.296], [0.0, 3.74, 2.296], [-3.239, 5.61, 2.929], [-1.619, 2.805, 2.929], [0.0, 5.61, 2.929], [0.0, 0.0, 2.929], [1.619, 2.805, 2.929], [-3.239, 5.584, 4.9], [-1.625, 2.824, 4.915], [0.015, 5.598, 4.897], [0.001, -0.013, 4.898], [1.599, 2.81, 4.896], [1.625, 0.933, 5.519], [-3.257, 3.736, 5.584], [-1.615, 6.526, 5.532], [3.237, 3.734, 5.479], [0.001, 3.749, 5.572], [3.228, 3.815, 7.436], [-1.593, 6.491, 7.478], [-4.819, 6.558, 7.467], [-0.063, 3.728, 7.566], [-3.221, 3.664, 7.583], [-1.621, 8.401, 8.012], [-1.62, 2.782, 8.123], [1.637, 2.824, 8.117], [-3.226, 5.59, 8.156], [-0.031, 5.606, 8.319], [-0.041, 0.134, 9.885], [1.715, 2.877, 10.019], [-3.195, 5.587, 10.076], [-0.11, 5.598, 10.259], [1.601, 0.954, 10.492], [-1.725, 6.678, 10.877], [0.255, 3.786, 11.002], [-3.447, 3.853, 10.989], [3.324, 3.358, 11.075], [-2.351, 7.657, 12.42], [-4.855, 6.454, 12.541], [2.798, 4.579, 12.512], [0.297, 3.241, 12.691], [-3.54, 4.157, 12.733], [-1.586, 3.676, 14.211], [0.811, 5.055, 14.233], [-0.599, 7.347, 14.244], [-2.892, 6.028, 14.247], [2.202, 2.706, 14.292], [-0.26, 1.262, 14.312], [-3.48, 4.098, 16.273], [0.284, 3.149, 16.219], [-2.404, 7.865, 16.274], [-1.061, 5.494, 16.131], [2.707, 4.603, 16.136], [-4.825, 6.422, 16.153], [-1.603, 3.639, 18.038], [2.176, 2.709, 18.01], [-0.515, 7.374, 18.028], [-2.945, 5.97, 18.029], [0.826, 5.041, 18.035], [-0.248, 1.309, 18.021], [-3.48, 4.11, 19.992], [0.31, 3.168, 20.006], [-2.422, 7.832, 19.987], [-1.058, 5.501, 19.926], [2.714, 4.571, 19.922], [-4.835, 6.45, 19.916], [-1.594, 3.64, 21.795], [2.181, 2.699, 21.787], [-0.527, 7.378, 21.771], [-2.951, 5.977, 21.788], [0.836, 5.042, 21.798], [-0.254, 1.293, 21.772]]}, "structure_relaxed_in_r2scan": {"lattice_angstrom": [[4.858, 2.805, 0.0], [-6.478, 5.61, 0.0], [-3.438, 1.637, 38.775]], "species": ["Ir", "Ir", "Ir", "V", "V", "V", "Ir", "Ir", "Ir", "Ir", "Ir", "Ir", "Zn", "Zn", "Zn", "Zn", "Zn", "V", "O", "O", "O", "O", "O", "Zn", "Zn", "Zn", "Zn", "Zn", "O", "O", "O", "O", "O", "Zn", "Zn", "Zn", "Zn", "Zn", "O", "O", "O", "O", "O", "Zn", "Zn", "Zn", "Zn", "Zn", "O", "O", "O", "O", "O", "Zn", "Zn", "Zn", "Zn", "Zn", "O", "O", "O", "O", "O", "Zn", "Zn", "Zn", "Zn", "Zn", "O", "O", "O", "O", "O", "Zn", "Zn", "Zn", "Zn", "Zn", "O", "O", "O", "O", "O", "Zn", "Zn", "Zn", "Zn", "Zn", "O", "O", "O", "O", "O", "Zn", "Zn", "Zn", "Zn", "O", "O", "O", "O", "O", "V", "Ir", "Zn", "V", "V", "Ir", "Ir", "Ir", "Ir", "Ir", "Ir", "V", "V", "V", "Ir", "Ir", "Ir", "Ir", "Ir", "Ir", "Ir", "Ir", "Ir", "V", "V", "V", "Ir", "Ir", "Ir", "Ir", "Ir", "Ir", "Ir", "Ir", "Ir"], "cartesian_positions_angstrom": [[-1.419, 4.797, -15.11], [-5.153, 5.726, -15.095], [2.365, 3.893, -15.094], [-2.763, 7.155, -14.956], [-0.047, 2.458, -14.958], [-3.794, 3.425, -14.916], [-0.585, 0.598, -13.334], [1.837, 2.01, -13.321], [-0.876, 6.655, -13.313], [0.458, 4.341, -13.316], [-3.234, 5.298, -13.264], [-1.892, 2.972, -13.262], [0.91, 6.14, -11.584], [-5.188, 5.602, -11.569], [2.25, 3.937, -11.568], [-0.033, 2.101, -11.098], [-3.055, 7.346, -11.101], [-1.642, 4.67, -10.829], [1.641, 1.207, -10.131], [3.477, 3.628, -10.13], [-1.67, 6.262, -10.089], [-0.279, 3.838, -10.088], [-2.979, 3.893, -10.002], [3.236, 3.727, -8.224], [1.604, 0.947, -8.224], [-1.635, 6.547, -8.096], [-0.01, 3.73, -8.1], [-3.231, 3.747, -8.035], [-0.001, 5.613, -7.515], [-6.465, 5.6, -7.528], [1.612, 2.826, -7.527], [-3.264, 5.63, -7.495], [-1.618, 2.778, -7.492], [-3.253, 5.625, -5.518], [-1.615, 2.789, -5.517], [-0.004, 5.609, -5.519], [0.002, 0.007, -5.554], [1.624, 2.807, -5.554], [1.608, 0.946, -4.903], [-3.238, 3.743, -4.912], [-1.62, 6.55, -4.909], [3.24, 3.728, -4.903], [0.002, 3.74, -4.909], [1.619, 0.935, -2.929], [-3.239, 3.74, -2.929], [-1.619, 6.545, -2.929], [3.239, 3.74, -2.929], [0.0, 3.74, -2.929], [-3.239, 5.61, -2.296], [-1.619, 2.805, -2.296], [0.0, 5.61, -2.296], [0.0, 0.0, -2.296], [1.619, 2.805, -2.296], [-3.239, 5.61, -0.316], [-1.619, 2.805, -0.316], [0.0, 5.61, -0.316], [0.0, 0.0, -0.316], [1.619, 2.805, -0.316], [1.619, 0.935, 0.316], [-3.239, 3.74, 0.316], [-1.619, 6.545, 0.316], [3.239, 3.74, 0.316], [0.0, 3.74, 0.316], [1.619, 0.935, 2.296], [-3.239, 3.74, 2.296], [-1.619, 6.545, 2.296], [3.239, 3.74, 2.296], [0.0, 3.74, 2.296], [-3.239, 5.61, 2.929], [-1.619, 2.805, 2.929], [0.0, 5.61, 2.929], [0.0, 0.0, 2.929], [1.619, 2.805, 2.929], [-3.239, 5.59, 4.907], [-1.624, 2.826, 4.922], [0.013, 5.6, 4.899], [0.003, -0.011, 4.902], [1.599, 2.813, 4.901], [1.624, 0.937, 5.519], [-3.259, 3.738, 5.572], [-1.613, 6.528, 5.53], [3.237, 3.736, 5.473], [0.001, 3.752, 5.566], [3.226, 3.812, 7.437], [-1.592, 6.5, 7.484], [-4.829, 6.563, 7.476], [-0.06, 3.736, 7.572], [-3.227, 3.668, 7.579], [-1.628, 8.405, 8.022], [-1.622, 2.787, 8.101], [1.635, 2.83, 8.115], [-3.227, 5.592, 8.128], [-0.03, 5.609, 8.315], [-0.043, 0.153, 9.907], [1.723, 2.877, 10.03], [-3.213, 5.592, 10.056], [-0.108, 5.596, 10.272], [1.604, 0.959, 10.49], [-1.733, 6.662, 10.865], [0.266, 3.791, 11.006], [-3.466, 3.876, 10.985], [3.324, 3.338, 11.086], [-2.334, 7.599, 12.414], [-4.852, 6.444, 12.561], [2.81, 4.563, 12.545], [0.291, 3.285, 12.706], [-3.546, 4.183, 12.728], [-1.596, 3.677, 14.242], [0.822, 5.081, 14.254], [-0.608, 7.341, 14.259], [-2.878, 6.036, 14.253], [2.183, 2.706, 14.338], [-0.245, 1.291, 14.347], [-3.475, 4.108, 16.288], [0.265, 3.148, 16.221], [-2.406, 7.872, 16.261], [-1.078, 5.512, 16.165], [2.722, 4.601, 16.159], [-4.831, 6.424, 16.185], [-1.609, 3.645, 18.048], [2.166, 2.709, 18.018], [-0.515, 7.378, 18.031], [-2.954, 5.972, 18.031], [0.833, 5.056, 18.04], [-0.243, 1.317, 18.025], [-3.498, 4.105, 20.008], [0.298, 3.167, 20.019], [-2.421, 7.842, 20.017], [-1.056, 5.51, 19.932], [2.716, 4.569, 19.926], [-4.838, 6.449, 19.933], [-1.603, 3.639, 21.77], [2.18, 2.704, 21.764], [-0.526, 7.377, 21.763], [-2.949, 5.975, 21.756], [0.828, 5.036, 21.768], [-0.26, 1.296, 21.751]]}}], "notes_on_the_results": {"notes": ["at electron barriers under 0.37 eV the Fermi level is inside r²SCAN's own conduction band, whose electrons may hold the barrier up", "the search could add or remove atoms at the chemical potentials given, as if from a reservoir, and the interface energy includes what that gained; had the two crystals been their only source, with pure elements left over, the same cells would give 1.98 J/m², or less if those elements reacted in turn"]}, "run_times": ["structure search with the learned potential PET-MAD, 2 runs (84 to 137 atoms): 389 to 630 s each on 16 vCPUs (AMD EPYC).", "r²SCAN relaxation in our DFT code (137 atoms): 479 s on 16 vCPUs (AMD EPYC).", "r²SCAN single point in our DFT code (137 atoms): 1,045 s on 16 vCPUs (Intel Xeon)."]}